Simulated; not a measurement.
{"subject": "Segregation of Ru in place of Ti to the (011) twin boundary of TiSi2 (C54)", "series": ["Guests in place of Ti at the (011) twin boundary of TiSi2 (C54), in which the guest changes", "Ru in place of Ti at the grain boundaries of TiSi2 (C54), in which the boundary changes"], "method": "Plane-wave PAW r²SCAN, at a cutoff of 450 eV, with no spin–orbit coupling, zero-point energy or entropy. The periodic cell has 192 sites and one guest for every 1.13 nm² of the boundary, 11.2 Å from its images. Its size is fixed, and its second boundary, whose atoms are held, is 12.0 Å away. The learned potential PET-MAD proposed forms at the boundary from 24 starts. r²SCAN relaxed 2 of those forms, mostly the likeliest to be lowest. The perfect crystal, in a cell of 96 sites, was searched likewise. Throughout, the perfect crystal included, the guest replaces one Ti atom. It may prefer another sort of site, which isn't compared here. A guest beside a vacancy wasn't tried, and a large one may lie lower there. Relaxations ran to 0.015 eV/Å, looser than the program's default, on 4 k-points with a Gaussian smearing of 0.25 eV. Each energy is a single point on 22 k-points, at a smearing of 0.15 eV, with a search for lower electronic states, extrapolated to no smearing. In those the program solves a few k-points and interpolates to the rest, which isn't its default, and the search's trials take a coarser mesh. The other cells' meshes are about as dense. The other methods are such single points on r²SCAN's lowest structures, scaled to their own volume of TiSi2: PBEsol (360 eV, lengths × 0.996) and RPBE (360 eV, lengths × 1.0114). Neighbours are an element's atoms up to 1.25 times as far as its nearest. A segregation energy is a form's energy less that of the guest's lowest form in the perfect crystal, so a negative one means that the boundary binds it. Whether the guest would dissolve or precipitate isn't tested.", "known_errors": "In our tests on 6 cases in conducting compounds, twice the area moved the lowest segregation energy by 0.03 eV on average (3% of the mean size, and at most 0.05 eV), and the change in the work of separation by 0.02 eV on average (2% of the mean size, and at most 0.03 eV). Harder searches on other potentials found a form over 0.05 eV lower, in the bulk or at the boundary, in 1 of 20 random cases, and on the faces in 1 of 20. The wider cells were of NiAl, RuAl and TiN, the searches were in those, ZrN and TaN, and neither had a silicide or an antisite.", "lab_check": "Too few measurements could be compared to pass or fail our segregation energies in conducting compounds. Against the only one, a loosely measured free energy in NiAl, r²SCAN bound the guest too strongly, by 438% of the measured size.", "clean_boundary": {"method": "r²SCAN", "crystal": "C54", "disorientation_deg": 88.03, "energy_J_m2": 0.273, "excess_volume_A": 0.12, "work_of_separation_J_m2": 3.71, "roomiest_hole_radius_A": 2.19, "roomiest_hole_radius_in_the_bulk_A": 1.74, "repeat_in_coincidence_cells": 1, "found_by": "A search of 1,394 trials on interatomic potentials, ranked by the learned PET-MAD, varied the grains' slide, the boundary's number of atoms and its repeat, at the crystal's composition. r²SCAN relaxed the lowest candidates, and this is the lowest of those that ended soundly, or the simplest that ties with it."}, "in_the_perfect_crystal": [{"form": "in place of Ti", "r²SCAN": {"site_without_the_guest": {"neighbours": "10 Si at a mean 2.67 Å and 4 Ti at a mean 3.19 Å", "Voronoi_volume_A3": 14.0}, "guest_to_neighbours_A": {"Si": [2.53, 2.53, 2.53, 2.53, 2.77, 2.77, 2.77, 2.77, 2.79, 2.8], "Ti": [3.2, 3.2, 3.21, 3.21]}, "guest_Voronoi_volume_A3": 14.1, "largest_move_of_the_host_A": 0.05, "guest_Bader_charge_e": -0.68}}], "at_the_boundary": [{"form": "in place of Ti, 3.0 Å from the plane (the tightest site)", "such_places_per_nm2": 14.13, "r²SCAN": {"site_without_the_guest": {"neighbours": "10 Si at a mean 2.66 Å and 4 Ti at a mean 3.21 Å", "Voronoi_volume_A3": 13.9}, "guest_to_neighbours_A": {"Si": [2.46, 2.51, 2.54, 2.55, 2.61, 2.71, 2.76, 2.84, 2.84, 2.85], "Ti": [3.19, 3.21, 3.24, 3.24]}, "guest_Voronoi_volume_A3": 13.9, "largest_move_of_the_host_A": 0.07, "guest_Bader_charge_e": -0.71, "segregation_energy_eV": 0.09}}, {"form": "in place of Ti, on the plane (the roomiest site)", "such_places_per_nm2": 7.07, "r²SCAN": {"site_without_the_guest": {"neighbours": "10 Si at a mean 2.71 Å and 4 Ti at a mean 3.23 Å", "Voronoi_volume_A3": 15.1}, "guest_to_neighbours_A": {"Si": [2.53, 2.53, 2.56, 2.56, 2.76, 2.76, 2.83, 2.83, 2.87, 2.87], "Ti": [3.16, 3.26, 3.26, 3.31]}, "guest_Voronoi_volume_A3": 15.0, "largest_move_of_the_host_A": 0.06, "guest_Bader_charge_e": -0.52, "segregation_energy_eV": 0.16}}], "lowest_form": {"segregation_energy_eV": {"r²SCAN": 0.09, "PBEsol": 0.09, "RPBE": 0.09}, "agreement": "The methods agree on the sign. In r²SCAN, PBEsol and RPBE the guest prefers the bulk. They span 0.00 eV, or 0% of the largest."}, "cohesion": {"method": "The cell is parted at the weakest cut that was found for the clean boundary (others may be as weak) by 13 Å of vacuum, with a dipole correction, and relaxed. The change in the work of separation is the guest's energy on the faces less that in its lowest form at the boundary (Rice and Wang's measure), so a positive one strengthens it and a negative one embrittles it. This is ideal brittle parting, with no plasticity, and it matters only as far as the guest gathers there. r²SCAN relaxed 3 of the potential's forms on the faces.", "lab_check": "Too few measurements could be compared to pass or fail our changes to cohesion in conducting compounds. r²SCAN had the right sign for 0 of 2 guests that mechanical tests find to strengthen NiAl's boundaries, or for 2 of 2 with the guest left where the cut finds it. No other compound was checked.", "with_the_guest_in_its_lowest_form_on_or_just_under_either_face": {"form": "in place of Ti, 1.7 Å beneath the outermost plane of a face that ends in Si, though open to the vacuum", "r²SCAN": {"site_without_the_guest": {"neighbours": "7 Si at a mean 2.63 Å and 3 Ti at a mean 3.17 Å"}, "guest_off_that_site_A": 0.4, "guest_to_neighbours_A": {"Si": [2.36, 2.39, 2.41, 2.49, 2.53, 2.6, 2.65], "Ti": [2.8, 3.28, 3.3]}, "largest_move_of_the_host_A": 1.39, "guest_Bader_charge_e": -0.97, "change_in_work_function_eV": 0.04, "segregation_energy_eV": -0.75}, "change_in_work_of_separation_eV_per_guest": {"r²SCAN": -0.84, "PBEsol": -0.8, "RPBE": -0.78}, "at_this_coverage": {"r²SCAN": {"J_m2": -0.12, "percent_of_the_clean_work": -3.2}}, "agreement": "The methods agree on the sign. In r²SCAN, PBEsol and RPBE it lowers the work of separation of the boundary. They span 0.06 eV, or 7% of the largest."}, "with_the_guest_left_where_that_cut_finds_it": "the same form"}, "structure": {"about": "The lowest form at the boundary, relaxed in r²SCAN, in Å, from the guest outwards. The boundary is normal to z.", "cell": [[9.558, 5.923, 0.0], [-9.558, 5.923, 0.0], [0.0, 0.0, 23.911]], "atoms": "Ru 0.00 0.00 0.00; Si 1.27 -1.04 1.84; Si -1.16 2.02 -0.91; Si 1.24 0.94 -2.00; Si -1.14 -2.06 0.99; Si 0.04 1.85 1.85; Si -2.34 -0.95 -0.99; Si -2.38 0.90 1.06; Si 2.48 0.95 1.02; Si 0.04 -1.99 -2.03; Si 2.48 -1.00 -0.97; Ti -1.15 0.07 -2.98; Ti 1.26 2.95 -0.01; Ti -1.12 -0.17 3.04; Ti 1.25 -2.99 -0.01; Si -1.14 3.85 1.01; Si -3.53 -1.11 1.87; Si -3.52 1.00 -2.00; Si -1.15 -3.91 -0.94; Si 1.24 -0.83 -3.90; Si 3.63 2.01 -0.98; Si 3.64 -2.06 1.04; Si 0.05 3.95 -2.01; Si 0.04 2.12 -3.91; Si 1.25 -1.08 4.15; Si 0.04 -4.06 1.86; Si 0.03 1.86 4.17; Ti -3.51 2.92 -0.01; Ti -3.51 -2.97 -0.01; Ti 3.61 0.07 -2.94; Ti 3.64 -0.16 2.99; Ti -4.73 -0.02 -0.01; Ti -2.33 -2.88 -2.96; Ti -2.38 2.79 3.01; Ti 2.39 2.80 3.01; Ti 2.43 -2.89 -2.95; Ti 4.80 -0.02 -0.01; Ti -2.33 3.03 -2.96; Ti 2.43 3.03 -2.95; Ti -2.37 -3.12 3.01; Ti 2.38 -3.12 3.01; Si 1.26 4.84 1.87; Si -3.53 -0.85 -3.92; Si -1.16 -1.86 -4.96; Si -4.74 1.87 1.87; Si 0.04 -3.81 -3.92; Si 1.25 -4.94 -2.00; Si -4.73 -1.97 -2.01; Si 4.83 1.88 1.87; Si -1.15 -2.06 5.01; Si -3.52 -1.10 4.17; Si 4.83 -1.98 -2.01; Si -2.33 1.11 -4.97; Si -2.36 0.90 5.02; Si 2.44 1.10 -4.96; Si 2.43 0.90 5.01; Si 0.03 -4.06 4.16; Ti 0.04 5.90 -0.01; Ti 0.03 0.17 -5.91; Ti 0.03 -0.02 6.04; Si -5.93 2.00 -0.96; Si -5.92 -2.05 1.02; Si 6.03 -1.10 1.86; Si 3.62 -1.86 -4.95; Si -1.15 3.86 5.01; Si 6.03 0.99 -2.00; Si -4.73 2.12 -3.92; Si 1.26 4.83 4.17; Si -1.16 4.06 -4.96; Si 3.63 -2.06 5.00; Si 1.25 5.08 -3.92; Si 4.81 2.12 -3.91; Si -4.75 1.86 4.17; Ti -5.89 -0.15 3.02; Ti -5.92 0.08 -2.96; Si 4.80 1.86 4.17; Ti 1.25 -2.79 -5.91; Ti 1.25 3.13 -5.91; Ti 1.25 2.94 6.04; Ti 1.25 -2.98 6.03; Si 6.02 -0.85 -3.91; Si -7.10 -0.96 -0.97; Si -7.12 0.90 1.02; Si 7.21 0.90 1.02; Si 7.22 -0.95 -0.96; Si -1.16 2.01 6.99; Si -2.35 -0.75 -6.95; Si -1.14 2.21 -6.95; Si 2.43 -0.75 -6.95; Si 6.03 -1.10 4.17; Ti -3.53 -2.79 -5.91; Si -2.34 -0.96 7.00; Si 2.44 -0.95 6.99; Ti -3.53 3.14 -5.91; Ti -4.75 0.17 -5.91; Ti -3.53 2.94 6.04; Ti -3.53 -2.98 6.04; Ti 4.81 0.17 -5.91; Ti -4.75 -0.02 6.04; Ti 4.81 -0.02 6.04; Si -5.94 -1.86 -4.95; Si -1.14 -3.71 -6.95; Si 0.03 -1.71 -7.78; Si 1.25 1.25 -7.78; Si -5.92 -2.06 5.01; Si -1.16 -3.92 6.99; Si 3.62 2.01 7.00; Si 3.64 2.21 -6.95; Si 1.24 0.99 8.04; Ti 0.03 -5.75 -5.91; Si 0.04 -1.97 8.04; Ti 0.03 5.90 6.04; Si -3.53 1.25 -7.78; Si -7.11 1.10 -4.95; Si -7.13 0.91 5.00; Si 7.20 0.90 5.00; Si 7.22 1.11 -4.95; Si -3.54 1.00 8.04; Si 0.03 4.21 -7.78; Ti 8.41 0.07 -2.95; Si 0.04 3.96 8.04; Ti 8.45 -0.17 3.01; Ti -1.11 0.31 -8.94; Ti -1.15 0.08 8.99; Si 1.25 -4.67 -7.78; Si -4.75 -1.71 -7.78; Si 4.81 -1.71 -7.78; Si -5.92 2.21 -6.95; Si -5.94 2.01 6.99; Si 1.24 -4.93 8.04; Si -4.74 -1.97 8.04; Si 4.82 -1.97 8.04; Ti -2.38 -2.65 -8.94; Ti 2.39 -2.65 -8.94; Ti 3.67 0.31 -8.94; Ti 3.63 0.08 8.99; Ti -2.34 -2.89 8.99; Ti 2.43 -2.89 8.99; Ti -2.34 3.03 8.99; Ti 2.43 3.03 8.99; Ti -2.38 3.27 -8.94; Ti 2.40 3.27 -8.94; Si 6.03 1.25 -7.78; Si -7.13 -0.75 -6.95; Si -7.12 -0.96 7.00; Si 7.21 -0.75 -6.95; Si 1.24 -0.85 9.95; Si 6.02 0.99 8.04; Si 7.22 -0.96 6.99; Si 0.04 2.12 9.95; Si 0.03 -1.71 -10.09; Si 1.25 1.25 -10.09; Si -3.53 -0.85 9.95; Si 0.04 -3.81 9.95; Ti -5.89 0.31 -8.94; Si -3.53 1.25 -10.09; Ti -5.93 0.08 8.99; Si 0.03 4.21 -10.09; Si 1.25 -4.67 -10.09; Si -2.35 -0.75 -10.93; Si -1.16 -1.86 10.99; Si -1.14 2.21 -10.93; Si -4.74 2.12 9.95; Si 2.43 -0.75 -10.93; Si 1.24 5.08 9.95; Si 4.82 2.12 9.95; Si -4.75 -1.71 -10.09; Si -2.34 1.10 10.99; Si 4.81 -1.71 -10.09; Si 2.44 1.10 10.99; Si -1.14 -3.71 -10.93; Si 6.02 -0.85 9.95; Si 3.62 -1.86 10.99; Si 3.64 2.21 -10.93; Si -1.16 4.07 10.99; Si 6.03 1.25 -10.09; Ti 0.03 0.17 11.94; Ti 8.45 0.31 -8.94; Ti 8.40 0.08 8.99; Ti 1.25 -2.79 11.94; Ti 1.25 3.13 11.94; Si -5.92 2.21 -10.93; Si -5.94 -1.86 10.99; Ti -3.53 -2.79 11.94; Ti -3.53 3.13 11.94; Ti -4.75 0.17 11.95; Ti 4.81 0.17 11.94; Si -7.13 -0.75 -10.93; Si 7.21 -0.75 -10.93; Si -7.12 1.10 10.99; Si 7.22 1.10 10.99; Ti 0.03 -5.75 11.95"}, "run_times": ["relaxations with the learned potential PET-MAD, which propose the guest's sites, 3 runs (96 to 192 atoms): 72 to 124 s each on 16 vCPUs (AMD EPYC, Intel Xeon).", "r²SCAN relaxation, 6 runs (96 to 192 atoms): 79 to 501 s each on 8 vCPUs (AMD EPYC).", "r²SCAN single point, with a search for lower electronic states, in the DFT code, 2 runs (96 atoms): 330 to 436 s each on 8 vCPUs (AMD EPYC).", "PBEsol stresses of the perfect crystal, for its lattice, in the DFT code (6 atoms): 76 s on 16 vCPUs (AMD EPYC).", "PBEsol single point, with a search for lower electronic states, in the DFT code, 2 runs (96 atoms): 211 to 216 s each on 8 vCPUs (AMD EPYC).", "RPBE stresses of the perfect crystal, for its lattice, in the DFT code (6 atoms): 59 s on 16 vCPUs (AMD EPYC).", "RPBE single point, with a search for lower electronic states, in the DFT code, 2 runs (96 atoms): 163 to 179 s each on 8 vCPUs (AMD EPYC).", "r²SCAN single point, with a search for lower electronic states, in the DFT code, 6 runs (192 atoms): 36 to 84 s each on one H200.", "PBEsol single point, with a search for lower electronic states, in the DFT code, 4 runs (192 atoms): 22 to 38 s each on one H200.", "RPBE single point, with a search for lower electronic states, in the DFT code, 3 runs (192 atoms): 20 to 27 s each on one H200.", "r²SCAN relaxation, 3 runs (192 atoms): 16 to 28 s each on one H100.", "r²SCAN relaxation, 4 runs (192 atoms): 15 to 33 s each on one H200.", "RPBE single point, with a search for lower electronic states, in the DFT code (192 atoms): 37 s on one H100."]}